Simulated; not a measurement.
{"formula": "Cs2Cu3ThF12", "space_group": "C2", "property": "altermagnetism and spin splitting", "method": {"name": "r²SCAN+U (U = 3 eV on Cu)", "program": "dft", "known_error": "Its classing of a given order agreed with a second analysis for all 137 antiferromagnets in our tests, so it is as sure as the calculated order and structure."}, "notes": ["These values belong to the calculated collinear order, which may well not be the real one, and another order would have others.", "The values leave out spin–orbit coupling.", "The remaining notes are on the crystal's structure and ground state.", "In our tests on five chlorides and bromides, the gap in r²SCAN with a U was up to 1.5 eV too narrow. We have tested no fluoride, whose gap may be several eV too narrow.", "r²SCAN+U can choose the wrong magnetic order, or give one to a crystal that really has none."], "values": {"is_altermagnet": false, "largest_spin_moment_within_a_sphere_μB": 0.81}, "structure": {"cell": {"a": 12.567, "b": 7.285, "c": 7.814, "beta": 122.35}, "sites": [["Cs", "4c", 0.1058, 0, 0.315], ["Cu", "2a", 0, 0.5197, 0], ["Cu", "4c", 0.2478, 0.2703, 0.9942], ["Th", "2b", 0, 0.5162, 0.5], ["F", "4c", 0.0857, 0.3306, 0.9483], ["F", "4c", 0.0993, 0.7106, 0.9887], ["F", "4c", 0.1082, 0.5426, 0.3461], ["F", "4c", 0.1286, 0.7558, 0.664], ["F", "4c", 0.1373, 0.2831, 0.6445], ["F", "4c", 0.2112, 0.0205, 0.0176]], "relaxed_in": "r²SCAN+U (U = 3 eV on Cu)", "starting_structure": "a calculated one from the Alexandria database"}, "ground_state": {"method": "r²SCAN+U", "program": "dft", "energy_above_hull_meV_per_atom": 48, "magnetic_order": "antiferromagnetic"}, "notes_on_the_results": {"notes": ["In the calculated order, spins are opposed in half of the Cu1–Cu2 pairs at 3.63 Å and in all of the Cu2–Cu2 pairs at 3.64 Å. An element's sites are numbered as they come in the structure. The real crystal's pattern can be another.", "It isn't an altermagnet, since a translation takes one spin's atoms to the other's, which makes the two spins' bands the same at every k-point. None of the orders that were searched is one.", "The remaining notes are on the crystal's structure and ground state.", "The crystal's relaxation began in space group R-3m with 18 atoms in the primitive cell, and didn't keep that symmetry."]}}